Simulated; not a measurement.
{"formula": "LaVOSe2", "space_group": "C2/m", "property": "relaxed structure and formation energy", "method": {"name": "r²SCAN", "program": "dft", "known_error": "On magnetic metals in our tests, it missed measured formation enthalpies by 0.08 eV per atom and volumes by 2% on average. Its competing phases and elements may have used any of our builds. Put on one zero, their energies agreed within 0.13 meV per atom in nine of ten, but about one magnetic run in fifty ended in another state."}, "notes": ["One compound that might be among its lowest competing phases, La₁₃V₇O₁₅Se₁₆ (space group Cmc2_1, with 102 atoms in its primitive cell), went uncalculated, so the energy above the hull may be too low.", "A learned potential took the relaxation's first steps, and DFT finished it. No distortion of lower symmetry was looked for, except any that an order of spins or orbitals brings, so the crystal may be unstable against one.", "The hull is built from a list of measured and predicted phases of these elements, in the same method. Most of those were relaxed by a learned potential and then loosely by DFT, which in a few left the potential's cell as it was.", "In our tests the cohesive energies of 22 transition metals missed by 0.4 eV per atom on average, and a compound carries its elements' errors in proportion.", "A label such as V1 counts that element's sites, in the structure's order.", "Our list of phases has no other structure of this formula, so none was compared.", "r²SCAN can give a metal moments that are too large, or that the real one lacks, and can choose the wrong order."], "caution": "Some of these results are doubtful; see the notes after them.", "structure": {"cell": {"a": 11.755, "b": 3.887, "c": 8.492, "beta": 90.08}, "sites": [["La", "4i", 0.2306, 0, 0.6967], ["V", "2a", 0, 0, 0], ["V", "2d", 0, 0.5, 0.5], ["O", "4i", 0.3367, 0, 0.4429], ["Se", "4i", 0.0451, 0, 0.3007], ["Se", "4i", 0.3596, 0, 0.0358]], "relaxed_in": "r²SCAN", "before_relaxation": {"source": "a measured one from the Crystallography Open Database", "space_group": "C2/m", "cell": {"a": 11.712, "b": 3.886, "c": 8.436, "beta": 90.19}, "sites": [["La", "4i", 0.2303, 0, 0.6979], ["V", "2a", 0, 0, 0], ["V", "2d", 0, 0.5, 0.5], ["O", "4i", 0.3371, 0, 0.4418], ["Se", "4i", 0.0469, 0, 0.3006], ["Se", "4i", 0.3593, 0, 0.0352]]}}, "values": {"formation_energy_eV_per_atom": -2.222, "energy_above_hull_meV_per_atom": 4, "cohesive_energy_eV_per_atom": 5.52, "band_gap_eV": 0.0, "states_at_fermi_level_per_eV_per_atom": 0.08, "unenhanced_sommerfeld_coefficient_mJ_per_K2_per_mol_of_atoms": 0.18, "density_g_per_cm3": 6.23, "volume_Å3_per_atom": 19.4, "magnetic_order": "antiferromagnetic", "kind_of_order_is_decided_in_this_method": false, "net_moment_μB_per_formula_unit": 0.0, "dimensions_of_bonding": 3, "is_polar": false, "nearest_neighbours_Å": {"V–O": 1.98, "La–O": 2.41, "V–Se": 2.57}, "neighbours": {"La": "3 O (2 at 2.41 and 1 at 2.49 Å) and 6 Se at 3.17 to 3.27 Å [1 more Se at 4.01 Å]", "V1": "6 Se (4 at 2.57 and 2 at 2.61 Å) [VSe₆ octahedron, angles 82 to 98°]", "V2": "2 O at 1.98 Å (180° apart) and 4 Se at 2.63 Å [VO₂Se₄ octahedron, angles 85 to 95°]", "O": "1 V at 1.98 Å and 3 La (2 at 2.41 and 1 at 2.49 Å)", "Se1": "3 V (1 at 2.61 and 2 at 2.63 Å) and 3 La (1 at 3.24 and 2 at 3.27 Å)", "Se2": "2 V at 2.57 Å (98° apart) and 3 La (2 at 3.17 and 1 at 3.25 Å)"}, "shortest_distances_of_other_pairs_Å": {"La–V": 3.58, "La–La": 3.89, "V–V": 3.89}, "lowest_mixture_of_other_formulas": [{"formula": "La5V3O7Se6", "space_group": "Pmmn", "share_of_atoms": 0.323, "formation_energy_eV_per_atom": -2.694}, {"formula": "La2Se3", "space_group": "Pnma", "share_of_atoms": 0.308, "formation_energy_eV_per_atom": -2.348, "structure_is_by_analogy": true}, {"formula": "V3Se4", "space_group": "C2/m", "share_of_atoms": 0.215, "formation_energy_eV_per_atom": -1.047, "structure_is_from": "the Materials Project"}, {"formula": "V2O3", "space_group": "C2/c", "share_of_atoms": 0.154, "formation_energy_eV_per_atom": -2.653, "structure_is_from": "the Materials Project"}], "energy_above_that_mixture_meV_per_atom": 4}, "measured": ["Measured at 293 K: a = 11.712 Å, b = 3.886 Å, c = 8.436 Å and β = 90.19° (Peschke et al., Dalton Transactions, 2017; COD 7042686). The relaxed volume is 1.1% larger. In the measured cell, the relaxed fractional coordinates put every atom within 0.03 Å of its measured place.", "Measured: volume 19.20 Å³/atom (293 K, diffraction)."], "notes_on_the_results": {"notes": ["The states at the Fermi level are averaged over about 0.1 eV. Its bands overlap so little that this average may be what gives it most of them, so they and the Sommerfeld coefficient are only rough.", "Through its 3 O and 6 Se, La shares faces with 2 La and 2 V, edges with 4 La and 4 V, and corners with 4 La and 4 V. Through its 6 Se, V1 shares faces with 2 La, edges with 4 La and 2 V, and corners with 4 La and 4 V (V–Se–V 126°). Through its 2 O and 4 Se, V2 shares faces with 2 La, edges with 4 La and 2 V, and corners with 4 La and 4 V (V–Se–V 126°).", "The formation energy is relative to double hcp La, bcc V, O₂ molecules and trigonal Se.", "The relaxed crystal is itself among the listed phases, and the Materials Project or the COD lists a sample in its space group.", "The magnetic order is undecided, since the lowest states are too close to rank with confidence.", "It has no gap, as the valence and conduction bands overlap, by at least 0.09 eV.", "Its bands, in r²SCAN, touch or overlap only slightly, and that functional can close a real gap."]}, "run_times": {"relaxation_and_ground_state": ["r²SCAN single point, 2 runs (10 atoms): 15 s (240 k-points, light settings) and 18 s (48 k-points, spin-polarised) on 4 vCPUs (AMD EPYC).", "r²SCAN single point, 14 runs (spin-polarised): from 13 s (10 atoms, 240 k-points, light settings) to 65 s (20 atoms, 120 k-points, light settings) on 16 vCPUs, summing to 6.5 min.", "r²SCAN relaxation (10 atoms, 240 k-points, spin-polarised, 5 steps): 32 s on 16 vCPUs (AMD EPYC).", "r²SCAN single point with band energies, 2 runs (20 atoms, 216 k-points, spin-polarised): 38 s (bands at 26 k-points) and 72 s (bands at 180 k-points) on 16 vCPUs (AMD EPYC).", "Together these used 2.4 vCPU-hours."]}}